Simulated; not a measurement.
{"material": "amorphous SiO₂/largely crystalline HfO₂ with an oxide layer of 75% B and 25% Sn", "family": "dipole layers between amorphous silica and largely crystalline hafnia", "design": {"dopant": "Sn", "codopant": "B", "share": 75}, "added_cations_1e14_per_cm2": {"B": 5.44, "Sn": 1.81}, "method": "Learned potentials made this structure. NEP89 quenched the two films, and PET-MAD relaxed them, and then, with every mass set to 25 u, melted the middle of the stack at 5000 K, held it at 3200 K for 4.5 ps, cooled it to 1400 K in 9 ps and then to 100 K, and relaxed it. r²SCAN at 500 eV (PAW, Γ point, dipole correction) then relaxed it for up to 12 steps, towards 0.12 eV/Å. Atoms tagged 0 stayed where the potentials put them, and those tagged 2 moved as one body. The undoped stacks' and crystalline oxides' values were calculated beforehand in the DFT code, with the same PAW files. A threshold shift is the vacuum step of a blank, which is the same stack with a layer of HfO₂, less this stack's.", "check_against_measurements": "This method missed its check: for six elements, differences between mean shifts were 0.32 V off, where 0.25 was allowed and predicting no change gives 0.44. That supports a large change's direction, and not its size. The other quantities are unchecked. No measured shift was compared for B. No measured shift was compared for Sn.", "limits": "There is no silicon channel, gate metal or fixed charge, and the layer was put at the interface by hand. The potentials have no explicit long-range electrostatics. PET-MAD's energies favour large dipoles more than r²SCAN's do, so it probably exaggerates differences between layers. The slab's free faces can set its gap. The melt's height is fixed by an assumed volume for each oxide, which the added thickness mostly repeats.", "note": "This is one small glass. Its step scatters from glass to glass by 0.6 to 1.2 V, depending on the layer, so only the mean of many is a prediction. A state's shares are as the DFT code divides it among the atoms, and another division would give other shares.", "zero_of_the_shifts": "The blank only adds HfO₂ to HfO₂, which should shift nothing, yet its vacuum step lies 0.26 ± 0.05 V from that of the stack with no layer, for an unknown cause. So the zero of these shifts is unsure by about that much, and those from the blank were mostly more negative than the measured ones. This layer's mean shift is negative from the blank and positive from the stack with no layer, so the calculation doesn't show which way it moves a threshold.", "threshold_shift_of_all_cells_V": {"mean": -0.013, "standard_error": 0.08, "cells": 111, "mean_from_the_stack_with_no_layer": 0.24}, "r2SCAN": {"vacuum_step_hafnia_less_silica_eV": -1.161, "slab_gap_eV": 3.739, "highest_filled_state_shares": {"O": 0.95, "Si": 0.0, "Hf": 0.05, "B": 0.0, "Sn": 0.0}, "lowest_empty_state_shares": {"O": 0.56, "Si": 0.05, "Hf": 0.01, "B": 0.03, "Sn": 0.36}, "threshold_shift_V": -0.479, "largest_force_left_eV_per_angstrom": 0.054, "dopants": {"B": {"effective_coordination_number": 2.93, "oxygen_bond_angstrom": 1.368, "share_of_its_oxygens_on_Si": 0.29, "share_of_its_oxygens_on_Hf": 0.59}, "Sn": {"effective_coordination_number": 4.29, "oxygen_bond_angstrom": 1.977, "share_of_its_oxygens_on_Si": 0.44, "share_of_its_oxygens_on_Hf": 0.22}}, "Si_O_Si_bridges": 43, "oxygens_on_one_Si": 10, "O_O_bonds": 0}, "HSE06_on_that_structure": {"vacuum_step_hafnia_less_silica_eV": -1.233, "slab_gap_eV": 4.85}, "structure_from_the_learned_potentials": {"cell_angstrom": [10.5, 10.5, 29.0], "elements": "O O Si O Si O Si O O O O Si O Si O O Si O O O O O O Si O O O O Si O O O Si Si Si O O Si O O Si O Si O O Si Si O O Si O Si Si O Si Si O O O O O O O O O O O Si O O Si Si O O Hf Hf O O O Hf Hf O O O O Hf Hf O Hf O Hf Hf O O O O O O O Hf Hf O O O O O O O O O Hf Hf O O O Hf Hf O O Hf O Hf O O O O Hf O Hf Hf O Hf Hf O O O O O Hf O Hf O O O O B O Sn B O O O B B O O B B O O O O O Sn O", "tags": "000011001110110101010000001100001000010110110011101011110100011001001010111221221112122122212111212211112111122112121222212221112221122212121221111111111111111111111", "positions_angstrom": [[2.664, 7.051, 7.538], [5.564, 3.476, 8.01], [6.219, 0.589, 7.04], [2.446, 10.055, 8.95], [5.939, 3.885, 11.195], [5.958, 0.919, 10.462], [6.163, 3.412, 6.509], [1.375, 8.033, 5.506], [8.243, 9.492, 11.662], [7.088, 6.794, 10.131], [10.396, 7.158, 12.156], [8.824, 4.387, 7.327], [5.713, 5.434, 11.616], [8.389, 2.688, 15.256], [7.292, 1.156, 8.152], [1.193, 5.404, 10.74], [5.41, 6.345, 6.016], [4.329, 6.996, 9.92], [6.736, 7.254, 5.706], [10.483, 9.958, 10.186], [0.376, 8.959, 7.757], [8.032, 5.595, 8.007], [9.531, 3.603, 8.568], [0.558, 3.048, 8.59], [3.46, 4.846, 8.588], [6.916, 9.828, 6.305], [6.063, 3.072, 12.575], [7.086, 3.304, 10.155], [0.179, 8.973, 6.159], [4.008, 6.889, 5.322], [3.392, 2.081, 8.61], [5.607, 4.732, 5.692], [1.233, 3.91, 11.345], [7.649, 8.38, 6.497], [3.836, 6.4, 8.465], [9.908, 4.815, 6.187], [5.872, 1.86, 6.043], [9.356, 0.078, 11.149], [5.21, 6.528, 7.614], [1.442, 7.884, 10.007], [9.994, 2.305, 13.059], [7.77, 8.082, 8.108], [5.671, 6.873, 10.853], [9.649, 6.796, 9.661], [9.162, 8.438, 5.86], [3.307, 0.58, 7.988], [8.188, 6.83, 9.005], [10.066, 0.838, 12.408], [10.339, 3.557, 12.108], [0.934, 4.253, 6.081], [2.434, 3.748, 12.387], [4.21, 3.451, 8.874], [7.202, 1.697, 9.721], [6.214, 10.335, 13.222], [1.06, 9.245, 9.201], [6.972, 9.049, 12.593], [0.987, 2.714, 5.46], [4.552, 3.436, 10.453], [1.383, 4.032, 7.611], [1.86, 5.415, 5.448], [4.829, 0.07, 7.736], [1.226, 2.931, 10.045], [8.618, 1.255, 10.346], [2.594, 0.757, 6.532], [7.766, 3.491, 6.528], [8.495, 2.61, 13.654], [0.278, 0.039, 5.652], [2.464, 6.873, 5.918], [5.827, 8.146, 11.849], [0.528, 1.597, 7.841], [0.414, 6.819, 10.673], [1.073, 1.298, 6.311], [4.223, 6.485, 16.222], [5.167, 9.037, 17.287], [8.568, 5.464, 16.514], [2.45, 8.675, 23.258], [0.98, 8.678, 21.864], [1.305, 10.197, 16.124], [8.95, 8.686, 21.657], [2.452, 1.674, 23.257], [8.695, 5.055, 19.61], [10.222, 10.465, 19.955], [7.224, 5.393, 18.072], [1.304, 10.427, 23.678], [0.629, 7.9, 16.068], [2.451, 5.172, 23.255], [10.368, 3.425, 22.142], [2.394, 3.303, 19.692], [7.705, 5.177, 23.242], [3.749, 6.924, 23.627], [5.114, 6.926, 22.152], [3.751, 1.675, 19.585], [3.748, 10.425, 23.632], [7.681, 10.448, 19.916], [1.446, 3.265, 16.357], [9.828, 4.801, 17.973], [8.951, 1.676, 21.66], [10.217, 1.861, 18.05], [0.983, 5.174, 21.859], [5.112, 10.426, 22.154], [3.695, 4.959, 19.317], [1.515, 5.591, 14.803], [7.588, 3.242, 19.485], [0.384, 8.533, 18.356], [3.696, 8.68, 21.672], [7.064, 6.802, 15.773], [9.545, 6.866, 20.04], [4.539, 4.233, 17.546], [4.837, 10.477, 20.062], [6.226, 8.677, 21.858], [5.115, 3.425, 22.151], [3.045, 4.958, 15.96], [10.095, 3.486, 20.06], [6.228, 1.674, 21.865], [1.295, 8.827, 14.099], [10.37, 6.926, 22.14], [0.693, 0.058, 17.985], [9.001, 6.929, 23.61], [6.558, 10.424, 23.676], [7.703, 8.677, 23.243], [8.954, 5.178, 21.657], [5.624, 7.164, 17.492], [1.304, 3.426, 23.678], [9.0, 10.429, 23.62], [3.7, 1.673, 21.671], [4.784, 6.607, 19.289], [8.912, 8.725, 19.445], [2.169, 5.2, 17.958], [7.706, 1.675, 23.247], [10.366, 10.429, 22.144], [3.748, 3.421, 23.627], [6.099, 10.184, 18.585], [8.816, 1.583, 19.592], [6.228, 5.177, 21.857], [6.559, 3.429, 23.673], [1.307, 6.923, 23.673], [4.993, 3.437, 19.944], [8.999, 3.427, 23.613], [0.917, 3.56, 18.372], [3.7, 5.172, 21.671], [6.208, 3.222, 17.969], [0.982, 1.677, 21.862], [6.56, 6.928, 23.671], [7.104, 8.276, 18.732], [3.564, 1.756, 13.01], [1.15, 9.085, 15.418], [9.697, 3.68, 15.643], [0.477, 7.005, 14.012], [8.415, 0.629, 16.945], [9.048, 6.475, 14.66], [9.041, 10.046, 17.442], [7.575, 8.185, 13.829], [3.22, 3.077, 13.33], [0.499, 3.111, 15.413], [8.614, 1.147, 15.699], [7.491, 1.284, 17.757], [7.834, 7.218, 14.715], [10.449, 7.829, 17.27], [9.279, 7.19, 17.333], [3.592, 3.69, 14.478], [5.098, 1.548, 18.056], [0.589, 2.348, 14.297], [7.298, 3.56, 16.091], [5.306, 1.288, 12.306], [2.304, 0.849, 18.618]]}, "structure_after_r2SCAN": {"cell_angstrom": [10.5, 10.5, 29.0], "elements": "O O Si O Si O Si O O O O Si O Si O O Si O O O O O O Si O O O O Si O O O Si Si Si O O Si O O Si O Si O O Si Si O O Si O Si Si O Si Si O O O O O O O O O O O Si O O Si Si O O Hf Hf O O O Hf Hf O O O O Hf Hf O Hf O Hf Hf O O O O O O O Hf Hf O O O O O O O O O Hf Hf O O O Hf Hf O O Hf O Hf O O O O Hf O Hf Hf O Hf Hf O O O O O Hf O Hf O O O O B O Sn B O O O B B O O B B O O O O O Sn O", "tags": "000011001110110101010000001100001000010110110011101011110100011001001010111221221112122122212111212211112111122112121222212221112221122212121221111111111111111111111", "positions_angstrom": [[2.664, 7.051, 7.538], [5.564, 3.476, 8.01], [6.219, 0.589, 7.04], [2.446, 10.055, 8.95], [5.916, 3.84, 11.219], [5.9, 0.874, 10.445], [6.163, 3.412, 6.509], [1.375, 8.033, 5.506], [8.222, 9.389, 11.674], [7.101, 6.8, 10.146], [10.318, 7.084, 12.125], [8.824, 4.387, 7.327], [5.746, 5.398, 11.615], [8.212, 2.506, 15.173], [7.292, 1.156, 8.152], [1.156, 5.351, 10.76], [5.41, 6.345, 6.016], [4.337, 6.971, 9.926], [6.736, 7.254, 5.706], [10.459, 9.887, 10.174], [0.376, 8.959, 7.757], [8.032, 5.595, 8.007], [9.531, 3.603, 8.568], [0.558, 3.048, 8.59], [3.46, 4.846, 8.588], [6.916, 9.828, 6.305], [5.969, 3.02, 12.602], [7.073, 3.239, 10.202], [0.179, 8.973, 6.159], [4.008, 6.889, 5.322], [3.392, 2.081, 8.61], [5.607, 4.732, 5.692], [1.171, 3.849, 11.351], [7.649, 8.38, 6.497], [3.836, 6.4, 8.465], [9.908, 4.815, 6.187], [5.872, 1.86, 6.043], [9.321, -0.024, 11.14], [5.21, 6.528, 7.614], [1.445, 7.843, 10.009], [9.912, 2.198, 13.008], [7.77, 8.082, 8.108], [5.678, 6.838, 10.862], [9.661, 6.781, 9.615], [9.162, 8.438, 5.86], [3.307, 0.58, 7.988], [8.184, 6.828, 9.003], [10.05, 0.73, 12.382], [10.26, 3.466, 12.075], [0.934, 4.253, 6.081], [2.364, 3.638, 12.383], [4.21, 3.451, 8.874], [7.17, 1.642, 9.736], [6.209, 10.315, 13.211], [1.069, 9.214, 9.201], [6.942, 8.998, 12.617], [0.987, 2.714, 5.46], [4.535, 3.432, 10.452], [1.383, 4.032, 7.611], [1.86, 5.415, 5.448], [4.829, 0.07, 7.736], [1.21, 2.892, 10.041], [8.568, 1.156, 10.359], [2.594, 0.757, 6.532], [7.766, 3.491, 6.528], [8.392, 2.444, 13.575], [0.278, 0.039, 5.652], [2.464, 6.873, 5.918], [5.798, 8.098, 11.876], [0.528, 1.597, 7.841], [0.398, 6.776, 10.658], [1.073, 1.298, 6.311], [4.022, 6.307, 16.188], [4.94, 8.827, 17.248], [8.365, 5.272, 16.446], [2.175, 8.454, 23.201], [0.705, 8.457, 21.807], [1.072, 10.089, 16.067], [8.676, 8.465, 21.6], [2.177, 1.452, 23.2], [8.44, 4.852, 19.549], [9.973, 10.264, 19.897], [6.995, 5.202, 17.984], [1.029, 10.205, 23.622], [0.385, 7.791, 15.991], [2.176, 4.95, 23.198], [10.093, 3.203, 22.085], [2.163, 3.102, 19.642], [7.43, 4.956, 23.185], [3.474, 6.703, 23.571], [4.839, 6.704, 22.095], [3.525, 1.474, 19.534], [3.473, 10.203, 23.576], [7.438, 10.246, 19.849], [1.244, 3.109, 16.355], [9.587, 4.615, 17.922], [8.676, 1.454, 21.603], [9.993, 1.676, 18.001], [0.708, 4.953, 21.802], [4.837, 10.204, 22.098], [3.46, 4.766, 19.288], [1.322, 5.44, 14.776], [7.344, 3.037, 19.403], [0.162, 8.349, 18.301], [3.422, 8.458, 21.615], [6.888, 6.657, 15.714], [9.309, 6.651, 19.978], [4.297, 4.031, 17.505], [4.595, 10.269, 19.995], [5.951, 8.456, 21.802], [4.84, 3.203, 22.095], [2.847, 4.792, 15.961], [9.835, 3.287, 20.004], [5.954, 1.452, 21.808], [1.118, 8.701, 14.046], [10.095, 6.705, 22.084], [0.469, -0.124, 17.944], [8.726, 6.708, 23.553], [6.283, 10.202, 23.62], [7.428, 8.456, 23.187], [8.679, 4.956, 21.6], [5.428, 6.964, 17.462], [1.029, 3.204, 23.622], [8.725, 10.207, 23.563], [3.425, 1.451, 21.614], [4.579, 6.394, 19.257], [8.685, 8.514, 19.388], [1.929, 5.041, 17.953], [7.431, 1.453, 23.191], [10.091, 10.207, 22.088], [3.474, 3.2, 23.571], [5.866, 9.995, 18.519], [8.57, 1.378, 19.532], [5.954, 4.956, 21.801], [6.284, 3.208, 23.616], [1.032, 6.702, 23.616], [4.755, 3.229, 19.888], [8.724, 3.206, 23.556], [0.68, 3.388, 18.349], [3.425, 4.95, 21.614], [5.978, 3.015, 17.892], [0.707, 1.456, 21.806], [6.285, 6.706, 23.614], [6.891, 8.065, 18.68], [3.494, 1.633, 12.981], [0.937, 8.984, 15.354], [9.507, 3.504, 15.596], [0.302, 6.871, 13.997], [8.204, 0.447, 16.875], [8.872, 6.308, 14.595], [8.821, 9.859, 17.378], [7.507, 8.151, 13.883], [3.118, 2.944, 13.329], [0.326, 2.97, 15.385], [8.434, 0.972, 15.634], [7.267, 1.093, 17.672], [7.688, 7.099, 14.693], [10.226, 7.668, 17.204], [9.074, 6.996, 17.265], [3.44, 3.528, 14.501], [4.87, 1.35, 18.0], [0.476, 2.243, 14.26], [7.096, 3.359, 15.995], [5.248, 1.227, 12.288], [2.085, 0.643, 18.574]]}, "run_times": ["melt and quench of 2 cells with the learned potential PET-MAD, 64 runs (165 atoms): 3,891 to 7,274 s each on 4 vCPUs (AMD EPYC).", "r²SCAN relaxation, 127 runs (165 atoms): 132 to 909 s each on 16 vCPUs (AMD EPYC, Intel Xeon).", "HSE06 single point, 4 runs (165 atoms): 714 to 772 s each on 16 vCPUs (Intel Xeon)."]}